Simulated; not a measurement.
{"formula": "AgIn2Ga2", "space_group": "P4/mbm", "property": "Bader charges", "method": {"name": "r²SCAN, with Bader's analysis of the density", "program": "our DFT code", "known_error": "In our tests on over 100 crystals, our DFT code's and VASP's mean charges of an element differed by 0.01 e in the median, and by about 0.3 e at most, in perchlorates, where our DFT code's match a calculation with all the electrons."}, "notes": ["A Bader charge is not an oxidation state: in a salt it's usually smaller, and in an alloy it also counts how the atoms share the space.", "Our own script averages the atoms' charges, and gives any maximum of the density on a bond between two like atoms of a non-metal or metalloid to those atoms.", "Electrons between the atoms, as in an electride, count as an atom's unless the density has a maximum there."], "structure": {"cell": {"a": 6.947, "c": 4.428}, "sites": [["Ag", "2a", 0, 0, 0], ["In", "4h", 0.1768, 0.6768, 0.5], ["Ga", "4g", 0.3666, 0.8666, 0]], "relaxed_in": "r²SCAN", "starting_structure": "a calculated one from the Alexandria database"}, "values": {"mean_charges_e": {"Ag": -0.29, "In": 0.25, "Ga": -0.1}, "mean_basin_volumes_Å3": {"Ag": 22.1, "In": 23.6, "Ga": 18.8}}, "ground_state": {"method": "r²SCAN", "program": "our DFT code", "energy_above_hull_meV_per_atom": 123, "magnetic_order": "none"}, "run_times": {"this_property": ["Our DFT code, r²SCAN single point with Bader charges (10 atoms, 400 k-points): 36 s on 4 vCPUs (Intel Xeon)."]}}